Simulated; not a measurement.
{"formula": "ZrO2", "crystal": "monoclinic ZrO2", "space_group": "P2_1/c", "property": "how much a point defect lowers the lattice thermal conductivity", "of": {"defect": "H between the atoms", "charge": 1, "unpaired_electrons": 0, "masses_amu": {"H": 1.0}, "1e20_per_cm3_as_percent_of_the_atoms": 0.12}, "series": ["Defects between the atoms in monoclinic ZrO2, at a charge of +1, as scatterers of heat", "H between the atoms in monoclinic ZrO2, at each charge, as a scatterer of heat", "H between the atoms in different crystals, at a charge of +1, as a scatterer of heat"], "method": {"programs": "VASP 6.6.1 for the forces, phono3py 4.13 for three-phonon scattering and the Boltzmann equation, FourPhonon 1.3 for four-phonon scattering, and our own scripts for the sum over the three lowest branches, isotope scattering (by Tamura's formula), relaxations, force constants and T-matrix", "steps": ["The defect's spin and starting structure were taken from a separate search of ours in VASP, among several structures. By that search's energies in r²SCAN, set against HSE06's band edges, this is its stable charge for Fermi levels from 0 to 3.91 eV above the valence-band top, in a gap of 5.21 eV.", "It was relaxed in r²SCAN in supercells of 72 and 144 sites, and from r²SCAN's structure in HSE06 and in PBEsol in 72, each at that method's own lattice constants, in a uniform background charge. Its distances and stretching constants are given for the large supercell in r²SCAN, and for the small one in the other two.", "In each of those, force constants were calculated for the guest and its first neighbours, and for any far-moved or spin-bearing atoms and their neighbours, by moves of ±0.02 Å, with symmetry used for equivalent atoms. In r²SCAN's small supercell that was done for the nearest 17 atoms, out to about the second neighbours, and every method takes the outer ones' part from there. HSE06 and PBEsol take the change from the small supercell to the large one from r²SCAN. Further out, to about 9 Å, the change in the force constants comes from the defect's strain and the pure crystal's third-order constants.", "Each phonon's rate of scattering is the T-matrix's, which holds to all orders for one defect in an endless crystal (after Mingo and others, 2010). It's averaged over the defect's orientations, multiplied by the concentration, and added to the phonon's other rates. A rate that is given for a frequency is a weighted mean over the phonons within about 12% of it, each scaled to it as the fourth power (or within about 20% and as the square, for the pure crystal's). So near a sharp resonance it can be far from the rate at that very frequency. Mass and bonds interfere, so their separate parts don't add up to the whole. A resonance here is a frequency at which one scattering channel's phase shift rises through an odd multiple of π/2, where that channel scatters as strongly as it can. It may be sharp or very broad, and is counted only if the shift goes on by at least 0.1π before it falls back. The shifts are found with the crystal's spectrum smoothed over about 0.2% of its highest frequency, so a resonance that needs a sharper feature of that spectrum, such as a flat band's edge, isn't counted. In 200 tests on coarser grids of frequencies and wavevectors, 96% gave the same result within 3%. In the others the lowest resonance moved by up to 60%, or was found on only one grid.", "The pure crystal was relaxed in each method, at 0 K and with no thermal expansion. HSE06's was relaxed in r²SCAN with the hybrid's change in the forces and stress added, as found in a supercell of 72 atoms.", "Its harmonic force constants come from moving each atom by ±0.02 Å, in r²SCAN in a supercell of 144 atoms. HSE06's and PBEsol's are those, plus the method's own difference from r²SCAN in 72 atoms. Each supercell has one k-point, away from Γ, and a cutoff of 420 eV. The dipoles' long-range part has VASP's Born charges in PBEsol, and the electronic permittivity in r²SCAN from our DFT code. It's multiplied by 1.04 in HSE06 and 0.92 in PBEsol, as fitted to their distant force constants.", "Its third- and fourth-order constants were fitted to the forces in small, randomly shaken supercells, in r²SCAN and in PBEsol. HSE06 has no fit of its own. It takes r²SCAN's, with the third order multiplied by 1.03, the ratio of the two methods' cubic forces in one shaken supercell.", "The conductivity is the lattice's alone, with three-phonon, four-phonon and natural isotope scattering, and is a mean over directions unless one is named. Relaxation times were summed over a mesh of 2,197 wavevectors, except in the three lowest branches, which our own script summed over 6,000 distinct ones that crowd towards Γ. There the three- and four-phonon rates are interpolated, with the three-phonon ones near Γ calculated on meshes two and four times as fine. For longer waves than were calculated, both are taken to fall as the square of the frequency. What the full solution of the Boltzmann equation adds to the relaxation times' result was taken from a mesh of 125 wavevectors, and the tunnelling between branches was added."], "known_error": "This method missed our pass mark against measurements at 300 K. For 11 impurities that give few free carriers, r²SCAN's added thermal resistivity is typically off by a factor of 1.6, either way, where the mark was 1.5. The worst three are off by 2.5 to 3, and the conductivity itself typically by 22%. Of 21 pairs of their samples that differ clearly, 15 are in the right order. A twelfth impurity gave no result. No oxide or interstitial is in that check. It's much worse for dopants that give free carriers. For five in Si, 3C-SiC and GaN, the measured added resistivity is typically four times r²SCAN's, and can be far more, probably because the carriers' own scattering is left out. So these values aren't those of a crystal with that many free carriers. The change in the force constants is cut off beyond the nearest atoms, in every method alike. Against r²SCAN's own forces for a frozen sound wave, on ten dopants, that put the bonds' part of the scattering off by about 10% in the middle of the acoustic band, and by a typical factor of 1.5 (2.7 at worst) at the lowest frequencies tested, either way. Against published calculations of 12 defects, r²SCAN's added resistivity is within 40% for nine. For three shallow dopants it's about two to four times smaller than theirs, which we haven't explained."}, "results": {"r²SCAN": {"mean_conductivity_at_300_K_without_free_carriers_W_per_m_K": {"pure": 10.9, "1e17 per cm³": 10.9, "1e18 per cm³": 10.9, "1e19 per cm³": 10.8, "1e20 per cm³": 10.5, "1e21 per cm³": 8.4}, "defects_per_cm3_that_lower_it_by": {"a tenth": 3.2e+20, "half": "over 1e21"}, "with_1e20_defects_per_cm3": {"fall_at_300_K_percent": 3.7, "added_thermal_resistivity_at_300_K_m_K_per_kW": 3.5, "conductivity_at_300_K_with_part_of_the_scattering_W_per_m_K": {"the change of the bonds alone, as if the guest had no mass": 10.5}, "other_conductivities_W_per_m_K": {"along a, at 300 K": {"pure": 10.6, "with_defects": 10.2}, "along b, at 300 K": {"pure": 12.6, "with_defects": 12.2}, "across a and b, at 300 K": {"pure": 9.39, "with_defects": 9.04}, "at 200 K": {"pure": 17.6, "with_defects": 16.5}, "at 400 K": {"pure": 8.03, "with_defects": 7.83}, "at 600 K": {"pure": 5.47, "with_defects": 5.4}, "with boundaries that limit free paths to 20 nm, at 300 K": {"pure": 5.2, "with_defects": 5.01}, "with boundaries that limit free paths to 100 nm, at 300 K": {"pure": 7.6, "with_defects": 7.29}, "with boundaries that limit free paths to 1000 nm, at 300 K": {"pure": 9.68, "with_defects": 9.29}}, "below_which_half_of_the_heat_is_carried_by_relaxation_times_at_300_K": {"frequency_THz": {"pure": 2.9}, "free_path_nm": {"pure": 27}}, "mean_scattering_rates_of_phonons_at_300_K_per_ns": {"1.5 THz": {"by_the_defects": 0.34, "by_their_bonds_alone": 0.34, "in_the_pure_crystal": 55}, "2 THz": {"by_the_defects": 0.95, "by_their_bonds_alone": 0.95, "in_the_pure_crystal": 85}, "3 THz": {"by_the_defects": 6.6, "by_their_bonds_alone": 6.5, "in_the_pure_crystal": 170}, "4 THz": {"by_the_defects": 24, "by_their_bonds_alone": 24, "in_the_pure_crystal": 270}, "6 THz": {"by_the_defects": 41, "by_their_bonds_alone": 41, "in_the_pure_crystal": 480}, "8 THz": {"by_the_defects": 57, "by_their_bonds_alone": 57, "in_the_pure_crystal": 680}}}, "lowest_resonance": "none up to 10 THz, below which over 90% of the pure crystal's heat is carried", "the_guest's_neighbours": [{"to": "1 O", "distance_Å": 0.98, "stretching_constant_eV_per_Å2": 41.5}, {"to": "1 O", "distance_Å": 1.93, "stretching_constant_eV_per_Å2": -0.9}, {"to": "1 O", "distance_Å": 2.29, "stretching_constant_eV_per_Å2": -0.5}, {"to": "1 Zr", "distance_Å": 2.38, "stretching_constant_eV_per_Å2": 2.5}, {"to": "1 O", "distance_Å": 2.51, "stretching_constant_eV_per_Å2": -0.6}], "principal_stiffnesses_against_moving_that_atom_alone_eV_per_Å2": {"H": [2.0, 2.9, 43.2]}}, "HSE06": {"mean_conductivity_at_300_K_without_free_carriers_W_per_m_K": {"pure": 10.7, "1e17 per cm³": 10.7, "1e18 per cm³": 10.7, "1e19 per cm³": 10.7, "1e20 per cm³": 10.3, "1e21 per cm³": 8.31}, "defects_per_cm3_that_lower_it_by": {"a tenth": 3.2e+20, "half": "over 1e21"}, "with_1e20_defects_per_cm3": {"fall_at_300_K_percent": 3.6, "added_thermal_resistivity_at_300_K_m_K_per_kW": 3.5, "conductivity_at_300_K_with_part_of_the_scattering_W_per_m_K": {"the change of the bonds alone, as if the guest had no mass": 10.3}, "other_conductivities_W_per_m_K": {"along a, at 300 K": {"pure": 10.7, "with_defects": 10.3}, "along b, at 300 K": {"pure": 12.0, "with_defects": 11.6}, "across a and b, at 300 K": {"pure": 9.44, "with_defects": 9.1}, "at 200 K": {"pure": 17.5, "with_defects": 16.4}, "at 400 K": {"pure": 7.95, "with_defects": 7.75}, "at 600 K": {"pure": 5.42, "with_defects": 5.34}, "with boundaries that limit free paths to 20 nm, at 300 K": {"pure": 5.15, "with_defects": 4.96}, "with boundaries that limit free paths to 100 nm, at 300 K": {"pure": 7.5, "with_defects": 7.19}, "with boundaries that limit free paths to 1000 nm, at 300 K": {"pure": 9.53, "with_defects": 9.16}}, "below_which_half_of_the_heat_is_carried_by_relaxation_times_at_300_K": {"frequency_THz": {"pure": 2.9}, "free_path_nm": {"pure": 27}}, "mean_scattering_rates_of_phonons_at_300_K_per_ns": {"1.5 THz": {"by_the_defects": 0.31, "by_their_bonds_alone": 0.31, "in_the_pure_crystal": 54}, "2 THz": {"by_the_defects": 0.88, "by_their_bonds_alone": 0.88, "in_the_pure_crystal": 86}, "3 THz": {"by_the_defects": 6.1, "by_their_bonds_alone": 6.1, "in_the_pure_crystal": 170}, "4 THz": {"by_the_defects": 25, "by_their_bonds_alone": 25, "in_the_pure_crystal": 280}, "6 THz": {"by_the_defects": 41, "by_their_bonds_alone": 41, "in_the_pure_crystal": 490}, "8 THz": {"by_the_defects": 60, "by_their_bonds_alone": 60, "in_the_pure_crystal": 690}}}, "lowest_resonance": "none up to 10 THz, below which over 90% of the pure crystal's heat is carried", "the_guest's_neighbours": [{"to": "1 O", "distance_Å": 0.97, "stretching_constant_eV_per_Å2": 43.4}, {"to": "1 O", "distance_Å": 1.93, "stretching_constant_eV_per_Å2": -1.0}, {"to": "1 O", "distance_Å": 2.28, "stretching_constant_eV_per_Å2": -0.6}, {"to": "1 Zr", "distance_Å": 2.36, "stretching_constant_eV_per_Å2": 2.6}, {"to": "1 O", "distance_Å": 2.54, "stretching_constant_eV_per_Å2": -0.6}], "principal_stiffnesses_against_moving_that_atom_alone_eV_per_Å2": {"H": [2.1, 3.1, 44.8]}}, "PBEsol": {"mean_conductivity_at_300_K_without_free_carriers_W_per_m_K": {"pure": 10.8, "1e17 per cm³": 10.8, "1e18 per cm³": 10.8, "1e19 per cm³": 10.8, "1e20 per cm³": 10.4, "1e21 per cm³": 8.38}, "defects_per_cm3_that_lower_it_by": {"a tenth": 3.1e+20, "half": "over 1e21"}, "with_1e20_defects_per_cm3": {"fall_at_300_K_percent": 3.7, "added_thermal_resistivity_at_300_K_m_K_per_kW": 3.5, "conductivity_at_300_K_with_part_of_the_scattering_W_per_m_K": {"the change of the bonds alone, as if the guest had no mass": 10.4}, "other_conductivities_W_per_m_K": {"along a, at 300 K": {"pure": 10.4, "with_defects": 10.0}, "along b, at 300 K": {"pure": 12.8, "with_defects": 12.3}, "across a and b, at 300 K": {"pure": 9.34, "with_defects": 8.99}, "at 200 K": {"pure": 17.9, "with_defects": 16.7}, "at 400 K": {"pure": 7.98, "with_defects": 7.78}, "at 600 K": {"pure": 5.42, "with_defects": 5.34}, "with boundaries that limit free paths to 20 nm, at 300 K": {"pure": 5.16, "with_defects": 4.96}, "with boundaries that limit free paths to 100 nm, at 300 K": {"pure": 7.55, "with_defects": 7.23}, "with boundaries that limit free paths to 1000 nm, at 300 K": {"pure": 9.64, "with_defects": 9.25}}, "below_which_half_of_the_heat_is_carried_by_relaxation_times_at_300_K": {"frequency_THz": {"pure": 2.8}, "free_path_nm": {"pure": 28}}, "mean_scattering_rates_of_phonons_at_300_K_per_ns": {"1.5 THz": {"by_the_defects": 0.36, "by_their_bonds_alone": 0.36, "in_the_pure_crystal": 55}, "2 THz": {"by_the_defects": 1.0, "by_their_bonds_alone": 1.0, "in_the_pure_crystal": 86}, "3 THz": {"by_the_defects": 6.9, "by_their_bonds_alone": 6.8, "in_the_pure_crystal": 170}, "4 THz": {"by_the_defects": 24, "by_their_bonds_alone": 24, "in_the_pure_crystal": 270}, "6 THz": {"by_the_defects": 46, "by_their_bonds_alone": 45, "in_the_pure_crystal": 480}, "8 THz": {"by_the_defects": 56, "by_their_bonds_alone": 57, "in_the_pure_crystal": 710}}}, "lowest_resonance": {"frequency_THz": 9.6}, "the_guest's_neighbours": [{"to": "1 O", "distance_Å": 0.99, "stretching_constant_eV_per_Å2": 36.3}, {"to": "1 O", "distance_Å": 1.88, "stretching_constant_eV_per_Å2": -1.1}, {"to": "1 O", "distance_Å": 2.25, "stretching_constant_eV_per_Å2": -0.6}, {"to": "1 Zr", "distance_Å": 2.36, "stretching_constant_eV_per_Å2": 2.5}, {"to": "1 O", "distance_Å": 2.47, "stretching_constant_eV_per_Å2": -0.6}], "principal_stiffnesses_against_moving_that_atom_alone_eV_per_Å2": {"H": [2.0, 2.7, 37.6]}}}, "agreement": "At 300 K, 1e20 of these defects per cm³ lower the mean conductivity by 3.7% in r²SCAN, 3.6% in HSE06 and 3.7% in PBEsol. So the methods agree closely on the added resistivity, whose largest value is 1.01 times the smallest. The lowest resonance is at 9.6 THz in PBEsol, but r²SCAN and HSE06 have none in the range that was searched.", "structure": {"host": {"cell_in_Å": {"r²SCAN": {"a": 5.153, "b": 5.229, "c": 5.327, "β": 99.356}, "HSE06": {"a": 5.146, "b": 5.204, "c": 5.318, "β": 99.431}, "PBEsol": {"a": 5.128, "b": 5.215, "c": 5.293, "β": 99.557}}, "sites_in_r²SCAN": [["Zr", "4e", 0.2237, 0.0419, 0.2903], ["O", "4e", 0.0506, 0.7425, 0.5215], ["O", "4e", 0.4302, 0.1654, 0.6567]], "starting_structure": "a measured one from the Crystallography Open Database"}, "the_guest's_place_in_r²SCAN_as_fractions_of_the_cell": [0.635, 0.016, 0.224], "nearby_atoms_in_r²SCAN_in_Å_from_the_guest_with_x_along_a_and_y_in_the_plane_of_a_and_b": [["H", 0.0, 0.0, 0.0], ["O", -0.36, -0.78, 0.46], ["O", -0.99, 1.61, -0.36], ["O", 1.38, 1.25, 1.33], ["Zr", -2.34, 0.18, 0.35], ["O", 1.81, 1.17, -1.29], ["Zr", 0.32, -0.26, 2.61], ["Zr", 0.81, -2.57, -0.12], ["O", 0.02, -1.86, -2.02], ["O", -1.45, 0.77, 2.26], ["O", 1.82, -1.45, 1.55], ["Zr", 0.74, 2.77, -0.07], ["O", 2.33, -1.36, -1.07], ["Zr", 1.18, -0.31, -2.73], ["Zr", 2.99, 0.13, 0.35], ["O", -0.57, 0.77, -2.98], ["O", -2.85, -1.33, -1.06]]}, "notes": {"on all the methods": ["These values are for this defect alone, spread at random, with no clusters or precipitates. The higher concentrations may be far more than the crystal can dissolve.", "A charged defect comes with free carriers or with other defects that balance its charge, and their own scattering is left out, as is any heat that carriers conduct. For a shallow dopant, the free carriers can scatter more than the dopant does.", "The charge's pull on the ions is included only within the supercell. In 16 tests in r²SCAN, carrying it on to 11 Å by Coulomb's law typically raised the added resistivity by about 10% (from −4 to +21%), so it's probably a little low here, unless other charges screen that pull. The rates at the lowest frequencies typically rose by half, and at most nearly threefold, while some others fell. In 56 more tests it moved the lowest resonance by over 10% in about a tenth, and at most by a factor of two.", "Spin–orbit coupling is left out.", "In r²SCAN, the added resistivity at 1e20 per cm³ changes by 1.2% without the finest mesh of wavevectors, by relaxation times, and by 2.5% if the second neighbours' own force constants come from the strain alone.", "One of the pure crystal's shear moduli can be found from its long waves in two ways, which elasticity requires to agree. As speeds of sound, they differ by 9% in r²SCAN, probably from errors in the supercell's most distant force constants. ", "The fit of r²SCAN's third-order constants leaves 11% of the cubic forces unexplained, against 3 to 6% in most of our crystals, so the pure crystal's scattering is less sure.", "The pure crystal's own force constants and scattering rates were calculated once beforehand, in 842 core-hours, which the runs below leave out.", "VASP prints its BRMIX warning once in a charged cell's first, rough run, since that starts from neutral atoms' density. That one is harmless."]}, "run_times": ["r²SCAN relaxation in VASP (73 atoms): 616 s on 16 vCPUs (Intel Xeon).", "r²SCAN force constants in VASP, 4 runs (73 atoms): 1,029 to 2,155 s each on 16 vCPUs (AMD EPYC, Intel Xeon).", "the change in the force constants, and the supercell's stability, 4 runs: 1 to 2 s each on 4 vCPUs (AMD EPYC, Intel Xeon).", "r²SCAN relaxation in VASP (145 atoms): 1,578 s on 32 vCPUs (AMD EPYC).", "r²SCAN force constants in VASP, 7 runs (145 atoms): 943 to 2,323 s each on 32 vCPUs (AMD EPYC, Intel Xeon).", "the T-matrix, and the Boltzmann equation in phono3py, 3 runs: 166 to 168 s each on 16 vCPUs (AMD EPYC, Intel Xeon).", "the scattering's phase shifts, for any resonances, 3 runs: 46 to 69 s each on 16 vCPUs (AMD EPYC, Intel Xeon).", "HSE06 relaxation in VASP (73 atoms): 1,201 s on 32 vCPUs (AMD EPYC).", "HSE06 force constants in VASP, 4 runs (73 atoms): 1,591 to 3,825 s each on 32 vCPUs (AMD EPYC, Intel Xeon).", "PBEsol relaxation in VASP (73 atoms): 183 s on 16 vCPUs (AMD EPYC).", "PBEsol force constants in VASP (73 atoms): 1,440 s on 16 vCPUs (AMD EPYC)."]}